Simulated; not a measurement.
{"molecule": "AgMe", "what": "The cross section and rate for the ionisation of methylsilver by electrons, with its polarisability, in the gas", "formula": "CH3Ag", "ligands": {"Me": "methyl"}, "about": "Each species is calculated as one molecule in vacuum, in its lowest form found. Molecules are chosen to fill series, and some have never been made.", "series": ["The ions of MMe, in the gas", "The ions of AgX, in the gas"], "method": {"structure": "The lowest form found of the neutral, a singlet, from starts that the learned potential OrbMol-v2 proposed. It was relaxed in ωB97X-D3(BJ), in PySCF.", "cross_section": "The binary-encounter-Bethe (BEB) model of Kim and Rudd (Phys. Rev. A 50, 3954), a formula with no fitted constant, on the binding and kinetic energies of Hartree–Fock orbitals from PySCF 2.15.1. Those are in def2-TZVP. The level with the largest share (99%) of the orbital that ωB97X-D3(BJ)'s ion lacks is moved to ωB97M-V's vertical ionisation energy, as is any that lies above that, and the others keep Hartree–Fock's energies, which are often too deep. The rates depend strongly on those levels, so they're rougher than the peak. It's the total over all the ions that a collision gives, but leaves out excitation followed by autoionisation. Orbitals of like energies are listed together. Atoms beyond Ne have that basis uncontracted, and SBKJC core potentials, after Huo and Kim (Chem. Phys. Lett. 319, 576). Ionisation from those cores is left out.", "on_G₀W₀'s_levels": "The same sum, on ωB97X-D3(BJ)'s orbitals in that basis, with their binding energies from PySCF's G₀W₀ (density-fitted, by analytic continuation), and with no level moved. Each estimates a band of the photoelectron spectrum, without spin–orbit coupling, though beyond about 20 eV a real band often breaks up into satellites. Levels that DFT puts deeper than 40 eV only keep DFT's energies, and are marked so. A level's make-up is Löwdin's, in the free atoms' orbitals.", "dipole_and_polarisability": "ωB97M-V without its VV10 term, in PySCF, with all electrons in x2c-TZVPPall and diffuse functions. The polarisability is the electronic part alone, from the dipole in small static fields."}, "checks_against_measurements": ["On 1 measured peak cross section of a transition metal's compound, BEB on Hartree–Fock's levels is off by 0.30 Å² (2.0%), but that is too few to judge. BEB on G₀W₀'s levels is off by 9.7%.", "The rates, and the cross sections away from the peak, aren't checked.", "On 23 measured first photoelectron bands of transition metals' compounds (mostly closed shells), G₀W₀ is off by a mean of 0.25 eV (2.6%) and at most 0.7 eV, which passes the limit of 5% that was set beforehand. Their deeper levels aren't checked.", "On 16 measured polarisabilities (of hydrides, halides, three metallocenes and OsO4), ωB97M-V is off by a mean of 0.31 Å³ (3.6%), which passes the limit of 6% that was set beforehand, as do its trends. It had no case like this one, so this counts as unchecked."], "vertical_ionisation_energy_eV": {"ωB97M-V": 8.4, "PBE0-D3(BJ)": 8.47, "r²SCAN-D4": 8.5, "B2GP-PLYP-D3(BJ)": 8.56, "CCSD(T)": 8.61}, "Hartree–Fock_orbitals_[binding_eV,kinetic_eV,electrons]": [[8.0, 28.9, 2, "moved to the ionisation energy"], [13.0, 57.8, 4], [13.9, 93.2, 4], [14.2, 83.3, 2], [14.7, 61.0, 4], [23.7, 33.5, 2], [74.4, 75.6, 6], [116.1, 50.6, 2], [304.0, 436.0, 2]], "BEB_cross_section_Å²": {"10 eV": 0.347, "12 eV": 0.768, "15 eV": 1.59, "20 eV": 3.45, "30 eV": 5.91, "50 eV": 7.93, "70 eV": 8.41, "100 eV": 8.31, "200 eV": 6.88, "500 eV": 4.22, "1000 eV": 2.61}, "its_peak": {"eV": 79, "Å²": 8.43}, "BEB_rate_coefficient_for_Maxwellian_electrons_m³_per_s": {"kT = 2 eV": {"value": 4e-16, "with_the_methods'_highest_and_lowest_ionisation_energies": [3.6e-16, 4e-16]}, "kT = 3 eV": {"value": 2.5e-15, "with_the_methods'_highest_and_lowest_ionisation_energies": [2.3e-15, 2.5e-15]}, "kT = 5 eV": {"value": 1.3e-14, "with_the_methods'_highest_and_lowest_ionisation_energies": [1.3e-14, 1.3e-14]}, "kT = 10 eV": {"value": 6.2e-14, "with_the_methods'_highest_and_lowest_ionisation_energies": [6.1e-14, 6.2e-14]}}, "on_G₀W₀'s_levels": {"G₀W₀_levels_[binding_eV,kinetic_eV,electrons,make-up]": [[8.3, 31.9, 2, "54% C 2p, 29% Ag 5s"], [11.7, 79.6, 4, "77% Ag 4d"], [12.0, 92.1, 4, "100% Ag 4d"], [12.5, 78.8, 2, "82% Ag 4d"], [13.5, 38.6, 4, "47% C 2p, 28% H 1s"], [21.0, 34.5, 2, "53% C 2s, 42% H 1s"], [64.9, 76.2, 6, "100% Ag 4p", "DFT's"], [102.7, 51.5, 2, "99% Ag 4s", "DFT's"], [278.5, 435.6, 2, "99% C 1s", "DFT's"]], "BEB_cross_section_Å²": {"10 eV": 0.352, "12 eV": 0.782, "15 eV": 2.11, "20 eV": 4.26, "30 eV": 7.05, "50 eV": 9.21, "70 eV": 9.67, "100 eV": 9.51, "200 eV": 7.8, "500 eV": 4.75, "1000 eV": 2.93}, "its_peak": {"eV": 76, "Å²": 9.69}, "BEB_rate_coefficient_for_Maxwellian_electrons_m³_per_s": {"kT = 2 eV": 4.6e-16, "kT = 3 eV": 3e-15, "kT = 5 eV": 1.6e-14, "kT = 10 eV": 7.5e-14}, "agreement": "Its first level, at 8.32 eV, is 1% below ωB97M-V's vertical ionisation energy. Its peak is 15% above that on Hartree–Fock's levels, and its rate at kT = 3 eV is 20% above theirs."}, "in_ωB97M-V": {"dipole_moment_D": 2.61, "mean_polarisability_Å³": 7.47}, "atoms_in_ωB97X-D3(BJ)_Å": "Ag 0.000 0.000 0.000; C -0.598 1.220 -1.589; H -1.574 1.647 -1.358; H -0.659 0.617 -2.495; H 0.136 2.016 -1.719", "run_times": ["ωB97X-D3(BJ) relaxations of a neutral species, with its vibrations, and its single points in four functionals and with spin–orbit coupling, and its ions at that structure, its Hartree–Fock orbitals and its dipole in small fields, in PySCF (5 atoms): 119 s on 4 vCPUs (AMD EPYC).", "ωB97X-D3(BJ) single points of a neutral and its cation, with the neutral's Hartree–Fock orbitals and G0W0 levels, in PySCF (5 atoms): 14 s on 4 vCPUs (AMD EPYC)."]}